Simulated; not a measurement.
{"film": "amorphous In–Ga–Zn oxide (In:Ga:Zn = 2:1:1)", "defect": "an oxygen vacancy", "method": "Plane-wave PAW DFT in VASP 6.6.1, with the potentials In_d, Ga_d_GW, Zn, O and H, at 450 eV, in a periodic amorphous cell of about 72 metal atoms, made self-consistent at the one k-point (¼, ¼, ¼). Each run begins with a rough one in PBEsol, which in a charged cell gives a BRMIX warning, as it starts from neutral atoms. Every run is a single point at a structure that r²SCAN relaxed in our DFT code, in a cell that a learned potential had quenched. A defect's structure is a minimum from a search about one site. It needn't be the lowest there, nor its charge the stable one. The cell has one defect for about 100 O, and a uniform background cancels any charge. Its O are matched to the perfect film's by the least movement, which also names any vacant site, and a distance from the defect is from the nearest of that site and its H. r²SCAN and LAK are meta-GGAs, and HSE06 is a screened hybrid. A quadrupole coupling, as NMR sees it, is C_Q = eQV_zz/h, where V_zz is the largest principal value in size of the electric field gradient at the nucleus, with the atoms at rest and no spin. η is that tensor's asymmetry, from 0 to 1, and near 1 the sign of C_Q means little. Q is 2.85783 for ²H, −25.58 for ¹⁷O, 772 for ¹¹⁵In, 107 for ⁷¹Ga and 122 for ⁶⁷Zn, in mb (Pyykkö, Mol. Phys. 116, 1328, 2018), the last good to 8%. The cores are frozen, so their polarisation is left out. The atoms described are any H, any hydroxyl's O, the nearest metal to any H on metal and, where electrons are trapped, the nearby metal or pair of metals whose spheres gain most s electrons in r²SCAN. Beside an H, those must also match the metals that hold the electrons in our DFT code. If that leaves no O or no metal, the most changed one is added, which is that within 4 Å whose 1s level the defect moves most, up or down. In, Ga and Zn count as bonded to O within 2.65, 2.35 and 2.5 Å, and to H within 2.45, 2.2 and 2.25, and H to O within 1.3.", "film's_making": "The film is modelled by 8 cubic, periodic and stoichiometric cells of 171 atoms, with no surface and no hydrogen of their own. A learned potential cooled each from a melt, at 10 K/ps from 1,900 to 700 K, at no pressure. r²SCAN relaxed the cells to zero pressure, though a cube keeps a shear stress of about 1 GPa, and aged them: it put a vacancy (neutral, and +2) or a proton at each O, or a hydride beside each metal atom, relaxed, undid that and relaxed again, and kept any form that was over 0.04 eV lower with no O–O or metal–metal bond. A wider search can still find lower ones. A sputtered or ALD film isn't made so, and its structure may differ.", "known_errors": "Against PySCF's r²SCAN with all electrons in 11 small molecules, the gradients at In, Ga and Zn were on average 10 to 12% too small with the usual potentials, and 2 to 4% with semicore ones, which free the next s and p shells. With either they were about 4% too small at O, and 3% too large at H. In four cells of amorphous InGaZnO₄, semicore potentials raised In's by 10%, Ga's by 9% and Zn's by 4%. No value here is corrected for that. In five defects' cells with the usual potentials, a cutoff of 600 eV or four k-points moved an element's in r²SCAN by under 1% on average. No larger cell was tried, and no second code has repeated a film.", "lab_check": "Against seven measured couplings of Zn, Ga and O in crystalline oxides and hydroxides, r²SCAN's median miss was 20%, which misses our bar of 15%, LAK's 20% and HSE06's 18%. r²SCAN's were 20 to 26% too small at three Ga, 43% at the one Zn, and up to 17% too large at three O. With semicore potentials, which we tried afterwards, its median miss was 18%. We found none at In or H, or in a film.", "series": "Quadrupole couplings: oxygen vacancies in amorphous In–Ga–Zn oxide (In:Ga:Zn = 2:1:1)", "cell": {"name": "cell 5, site 77", "atoms_with_no_defect": "In36 Ga18 Zn18 O99", "side_Å": 13.19, "film's_density_g/cm³": 6.1}, "charge": "+2", "metals_about_the_vacant_site_in_the_perfect_film": "In3", "atoms_within_4_Å_of_the_defect_or_described_below,_by_their_numbers_in_this_cell,_xyz_in_Å": "the vacant site: 0.00 0.00 0.00; In 16: 0.75 2.10 -0.17; O 104: 1.20 -1.53 1.16; In 2: -2.30 0.17 0.86; O 128: -1.34 2.16 0.21; O 129: -2.24 0.03 -1.38; Ga 44: 0.24 -0.69 2.58; O 112: -1.49 -1.62 1.57; Zn 65: -0.40 -2.66 0.38; O 158: 2.53 1.12 0.26; O 89: -1.00 0.80 2.47; Zn 57: 2.64 -0.99 -0.07; O 83: 0.79 1.91 -2.23; O 163: 2.29 -1.46 -1.90; O 137: -0.68 -2.93 -1.49; In 4: -1.53 -1.53 -2.73; In 13: 2.11 0.33 -2.81; O 135: 0.11 -0.29 -3.63; In 27: -2.38 2.33 -1.60; Zn 66: 2.74 1.25 2.32; O 94: 1.74 0.03 3.40", "about_this_form": ["The film doesn't go back once this defect is undone, so its changes include a lasting rearrangement."], "nuclei": [{"nucleus": "¹⁷O of atom 128", "is": "the most changed O within 4 Å", "neighbours_(and_how_many_O_each_metal_has)": "In at 2.09 Å (5 O), In at 2.13 Å (4 O), In at 2.29 Å (6 O), In at 2.30 Å (6 O)", "from_the_defect_Å": 2.55, "in_the_perfect_film": "In at 2.07 Å (5 O), In at 2.13 Å (6 O), In at 2.24 Å (6 O), In at 2.29 Å (5 O)", "moved_from_there_Å": 0.22, "in_the_perfect_film_in_r²SCAN": {"C_Q_MHz": -1.66, "η": 0.94}, "C_Q_MHz": {"r²SCAN": -2.34, "LAK": -2.29, "HSE06": -2.37}, "η": {"r²SCAN": 0.52, "LAK": 0.52, "HSE06": 0.53}}, {"nucleus": "¹¹⁵In of atom 16", "is": "the most changed metal within 4 Å", "neighbours": "O at 2.06, 2.07, 2.07 and 2.13 Å; nearest metal In at 3.24 Å", "from_the_defect_Å": 2.23, "in_the_perfect_film": "O at 2.06, 2.09, 2.10, 2.15 and 2.29 Å; nearest metal In at 3.30 Å", "moved_from_there_Å": 0.18, "in_the_perfect_film_in_r²SCAN": {"C_Q_MHz": -203, "η": 0.33}, "C_Q_MHz": {"r²SCAN": 225, "LAK": 221, "HSE06": 238}, "η": {"r²SCAN": 0.8, "LAK": 0.8, "HSE06": 0.81}}], "other_atoms_within_4_Å": {"columns": "the atom (and its neighbours), its distance from the defect in Å, C_Q in MHz in the perfect film in r²SCAN, the same here in r²SCAN, LAK and HSE06, and η here in r²SCAN", "rows": ["O 104 (InGaZn2) 2.26 2.58 -2.92 2.81 -3.01 0.97", "In 2 (6 O) 2.46 142 213 209 224 0.76", "O 129 (In3Zn) 2.63 -2.33 -3.11 -2.87 -3.35 0.89", "Ga 44 (5 O) 2.68 10.5 10.2 10.1 10.5 0.60", "O 112 (In2GaZn) 2.71 1.90 2.32 2.07 2.49 0.55", "Zn 65 (4 O) 2.72 28.1 27.6 28.1 28.3 0.34", "O 158 (In2Zn2) 2.78 1.62 -2.88 -2.79 -3.06 0.52", "O 89 (InGa2) 2.78 5.17 5.25 4.93 5.48 0.87", "Zn 57 (4 O) 2.82 12.7 25.3 25.7 25.7 0.09", "O 83 (In3) 3.04 3.79 4.30 4.10 4.48 0.53", "O 163 (InZn2, was In2Zn2) 3.31 0.90 5.57 5.16 5.82 0.38", "O 137 (InGaZn) 3.36 5.35 5.89 5.34 6.13 0.32", "In 4 (5 O) 3.48 118 -61 -60 -66 0.36", "In 13 (5 O, was 6 O) 3.53 -225 -328 -324 -350 0.84", "O 135 (In3Ga) 3.65 3.71 3.43 3.36 3.47 0.52", "In 27 (5 O) 3.69 -309 -297 -295 -313 0.43", "Zn 66 (4 O) 3.80 15.8 18.8 18.8 19.3 0.81", "O 94 (GaZn2) 3.82 4.79 4.78 4.45 4.96 0.65"]}, "run_times": ["r²SCAN ground state, with core levels and field gradients, in VASP, 2 runs (170 to 171 atoms): 646 to 950 s each on 16 vCPUs (AMD EPYC, Intel Xeon).", "LAK ground state, with core levels and field gradients, in VASP (170 atoms): 912 s on 16 vCPUs (Intel Xeon).", "HSE06 ground state, with core levels and field gradients, in VASP (170 atoms): 3,630 s on 16 vCPUs (AMD EPYC)."]}